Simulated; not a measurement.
{"formula": "GaTi4Se8", "space_group": "R-3m", "property": "plasma frequency and Fermi velocity", "method": {"name": "r²SCAN", "program": "The DFT code and BoltzTraP2 26.3.1", "known_error": "In our tests on 28 metals, its plasma frequencies missed the measured ones by 13% in the median and were mostly too high, most of all in the magnets Fe and FeSn, at 1.7 and 2.6 times the measured."}, "notes": ["BoltzTraP2 interpolated the bands from 231 irreducible k-points. The sums over the Fermi surface are at 300 K, without spin–orbit coupling. The plasma frequency is Drude's, unscreened. All electrons are taken to have one mean free path λ, which isn't calculated. Correlations that make electrons heavier are left out.", "These are the figures of the magnetic order that is given, and can change much with that order."], "caution": "The crystal's structure or ground state is in some doubt; see the notes after the results.", "values": {"plasma_frequency_eV": 1.84, "rms_fermi_velocity_1e5_m_per_s": 2.82, "resistivity_times_mean_free_path_1e-16_ohm_m2": 42.6, "lowest_plasma_frequency_eV": 0.74, "highest_plasma_frequency_eV": 2.19, "resistivity_times_mean_free_path_along_best_axis_1e-16_ohm_m2": 30.4, "resistivity_times_mean_free_path_along_worst_axis_1e-16_ohm_m2": 215, "spin_polarisation_of_current_percent": 27}, "structure": {"cell": {"a": 7.15, "c": 20.343}, "sites": [["Ga", "3a", 0, 0, 0], ["Ti", "3b", 0, 0, 0.5], ["Ti", "9d", 0.5, 0, 0.5], ["Se", "6c", 0, 0, 0.2409], ["Se", "18h", 0.1668, 0.8332, 0.5756]], "relaxed_in": "r²SCAN", "starting_structure": "a calculated one from the Alexandria database"}, "ground_state": {"method": "r²SCAN", "program": "dft", "energy_above_hull_meV_per_atom": 41, "magnetic_order": "ferromagnetic", "kind_of_order_is_decided_in_this_method": false}, "notes_on_the_results": {"notes": ["The plasma frequency is 2.19 eV in the ab plane and 0.74 along c, with a root mean square of 1.84.", "The resistivity times λ is 30.4 × 10⁻¹⁶ Ω m² in the ab plane and 215 along c, with a harmonic mean of 42.6.", "The mean plasma frequency is 1.47 eV for the majority spin and 1.11 eV for the minority spin, which add in squares. In these sums the two spins have 0.24 and 0.14 states per eV and atom, with root-mean-square velocities of 2.85 and 2.77 × 10⁵ m/s. With one relaxation time, the current's spin polarisation is 27%, in favour of the majority spin.", "The remaining notes are on the crystal's structure and ground state.", "Another structure of this formula, one built by analogy with a form of GaTi₄S₈, in space group F-43m, lies 41 meV per atom below the crystal.", "The magnetic order is undecided, since the lowest states are too close to rank with confidence. DFT often gives a metal weak moments that the real one lacks, so this one's may not be real."]}, "run_times": {"this_property": ["r²SCAN single point with band energies, 5 runs (13 atoms, 400 k-points, spin-polarised): from 17 s (bands at 40 k-points) to 73 s (bands at 231 k-points) on 16 vCPUs, summing to 4.7 min.", "BoltzTraP2, band interpolation and Boltzmann transport, 3 runs (13 atoms, 16 bands): from 4 s (40 irreducible k-points) to 4 s (231 irreducible k-points) on 4 vCPUs (AMD EPYC), summing to 12 s.", "Together these used 77 vCPU-minutes."]}}